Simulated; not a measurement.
{"film": "amorphous InGaZnO₄", "gas": "HBr", "bond": "Ga–O", "reaction": "Ga–O + HBr → Ga–Br + H–O", "method": "Plane-wave PAW DFT in VASP 6.6.1, at Γ, in fixed periodic cells with one molecule and no spin. The learned potential PET-MAD, with D3(BJ), proposed paths from each bond's roomiest sides, chose the bonds that DFT repeats, and chose the optimiser's steps. r²SCAN+rVV10 converged every minimum and saddle on its own forces at 400 eV, and relaxed down both sides of each saddle. Vibrations, and the energies that an outcome or a doubt quotes, are also at those settings. The other energies are single points at those structures, at 600 eV and with harder PAW datasets for most non-metals, in r²SCAN+rVV10, r²SCAN, rev-vdW-DF2 and PBE0-D3(BJ), of which the last three may prefer other structures. The top and the products were also tried as a triplet and with opposed spins, in r²SCAN+rVV10.", "cells": "The film is modelled by 6 periodic cells, with no surface, which were chosen from 8 for a low energy and a wide gap. First the learned potential PET-MAD-S 1.6 quenched them from the melt at a median of about 60 K/ps, with springs to keep hot anions from pairing. r²SCAN, in an earlier build of our DFT code, then aged each by keeping whichever of over 100 local disturbances lowered it, and r²SCAN+rVV10 relaxed it to zero stress. This record uses 3 of them, with their atoms relaxed again in VASP.", "atoms_in_a_cell": {"Ga": 15, "In": 15, "O": 60, "Zn": 15}, "check_against_measurements": "These reactions missed our check against the literature, which is thin, and covers only H₂O and H₂ at Si–O, Ge–O, Si–Si and Si–N. With zero-point energies, r²SCAN+rVV10's lowest energies of reaction were 0.5 to 1.6 eV under four measured enthalpies, in silica, a sodium silicate and amorphous silicon, with one sign right. That mean error of 1.1 eV, or 530% of their size, misses both our first mark of 35% and the looser 0.3 eV that replaced it. Looking afterwards, we found each measured value between our lowest and typical ones, so these quickly made cells' most strained bonds are probably weaker than those that such measurements see. Only two of three measured orders were right, as H₂ came out harder to free from silicon than from its nitride. Two barriers met their mark of 25% on average, which says little: H₂'s release from silicon was 36% too high, and SiO₂'s typical barrier for H₂O matched a value that a model only extrapolates from the growth of cracks.", "known_errors": "In 14 such reactions of small molecules, all four functionals put the top too low against CCSD(T), by 0.16 to 0.23 eV on average (12 to 18%). So their agreement doesn't bound the error, and a rate may be 10³ to 10⁴ times too high at 25 °C, though tunnelling would raise the true one. Their energies of reaction were 0.03 to 0.05 eV off (4 to 8%). At 26 bonds in films, none of them a sulphide or selenide, our second DFT code agreed in r²SCAN+rVV10 to about 0.01 eV (1 to 2%). So did a 2×2×2 mesh, but for In₂O₃ and silicon's Si–Si, where it was 0.05 to 0.08 eV higher (3 to 13%). The search can miss the molecule's lowest pose near a bond, which leaves a barrier too low. The rest is by the learned potential. In a cell twice as wide, tops moved by 0.05 eV on average (3%) and products by 0.08 eV (13%), mostly down. The choice of random bonds leaves a typical value unsure by about 0.2 eV (11% of a top, and 27% of an energy of reaction), and a lowest value depends on these cells' few most strained bonds. The search is less sure in a film with a metal. In three of six such cases, twice the effort found a top or products 0.3 to 0.4 eV lower (about half the lowest values' mean size). It moved medians by up to 0.4 eV (45% of their mean size) for H₂O, and by up to 1.9 eV (160%) for HBr in Al₂O₃, so a large molecule's typical values in a dense film mean little.", "definitions": "The molecule H–Y splits across one of the film's bonds M–X, to give M–Y and X–H. Here M is Ga, X is O, and Y is the molecule's Br. At a metal, Y usually ends among several cations, of which M is only one and needn't be the nearest, so a film's different bonds can give much the same products. Energies over the free gas include the strain of making room in a cell of fixed volume, which a surface would spare, and which can outweigh the bonds' own energies in a dense film or for a large molecule. The molecule reacts alone, inside the film. A second molecule, a surface, a charge or a radical can lower the barrier greatly. Other reactions, as where H goes to an atom that isn't bonded to M, weren't searched, and may be easier or end lower. These products too may lie lower once they have moved further apart. The top is the path's highest saddle, and the barrier counts from the lowest minimum found before it, which is usually the intact molecule near the bond or bound to M. Its way through the film to that minimum isn't included, and may be the slower step. The potential also proposed other forms of the molecule and of the products near the path's two ends, and the ways between those and the path weren't followed. The energy of reaction is that of the products' lowest form found. Where the film relaxed lower once the gas was taken away, energies count from that. Rates are for one bond, by harmonic transition-state theory, with no tunnelling or back reaction. Only the molecule, M, X and X's own H vibrate, none more softly than 60 cm⁻¹. A prefactor goes with the barrier as given, and so holds the zero-point term. The rate at 1 bar is the rate once there times the chance that a molecule is there, in equilibrium with an ideal gas, and free energies have each gas at 1 bar. The film needn't last at these temperatures.", "search": "The cells have 200 such bonds. The potential searched 24 at random, and 24 more whose tops or products were their cell's lowest in a quicker look at the rest. At the random ones it found the molecule falling apart once it was put there at 16, products that didn't last at 7 and the molecule splitting at another bond first at 1. Those counts aren't DFT's.", "summary_eV": {"the lowest top over the free gas": {"note": "Of the 6 bonds studied, the molecule falls apart with no barrier once it's put there at 5 and splits at another bond first at 1. The lowest start with no barrier lies about 0.7 eV over the free gas, in r²SCAN+rVV10."}, "the barrier at the bond with the lowest top": {"note": "Of the 6 bonds studied, the molecule falls apart with no barrier once it's put there at 5 and splits at another bond first at 1."}, "the lowest energy of reaction": {"r²SCAN+rVV10": -0.99, "r²SCAN": -0.44, "rev-vdW-DF2": -1.03, "PBE0-D3(BJ)": -0.64, "note": "With the gas taken from the path's start, the film relaxes to a form 0.53 eV over its first, so energies over the bare film may be too high by as much."}, "a typical top over the free gas": {"note": "Of the 3 typical bonds studied, the molecule falls apart with no barrier once it's put there at 2 and splits at another bond first at 1."}, "a typical barrier": {"note": "None is given at a metal, where it would mostly measure dragging a bound molecule from another cation to a crowded bond."}, "a typical energy of reaction": {"r²SCAN+rVV10": 1.46, "r²SCAN": 1.92, "rev-vdW-DF2": 1.77, "PBE0-D3(BJ)": 1.31, "note": "It's over 3 bonds. M and X stay bonded at 3 of them. A doubt at one of them: With the gas taken from the path's start, the film relaxes to a form 1.71 eV over its first, so energies over the bare film may be too high by as much. A doubt at one of them: With the gas taken from the path's start, the film relaxes to a form 1.67 eV over its first, so energies over the bare film may be too high by as much."}}, "methods_agree_on": {"the sign of the lowest energy of reaction": true, "the sign of a typical energy of reaction": true, "the order of their energies of reaction": false}, "bonds": [{"cell": 1, "atoms_M_and_X": [7, 75], "chosen_for": "low products", "outcome": "Once put beside the bond, the molecule falls apart with no barrier. It was let go from a structure that the potential had relaxed with the molecule held together, which is no minimum, and which r²SCAN+rVV10 at 400 eV puts about 1.8 eV over the free gas.", "over_the_free_gas_and_the_bare_film_eV": {"products": {"r²SCAN+rVV10": -0.99, "r²SCAN": -0.44, "rev-vdW-DF2": -1.03, "PBE0-D3(BJ)": -0.64}}, "r²SCAN+rVV10": {"zero-point_energies_to_add_eV": {"products": 0.16}, "bare_film": {"M's_neighbours_Å": "O 1.87, O 1.91, O 1.92, O 1.98, O 1.98", "X's_neighbours_Å": "Ga 1.90, Ga 1.91, Ga 1.92", "angles_at_X_from_M_degrees": [125, 131], "distances_Å": {"M–X": 1.91}, "Bader_charges": {"M": 1.95, "X": -1.31}, "gap_at_Γ_eV": {"r²SCAN+rVV10": 1.49, "PBE0-D3(BJ)": 3.42}}, "products": {"distances_Å": {"M–X": 3.27, "M–Y": 2.75, "Y–H": 3.37, "X–H": 0.99}, "Bader_charges": {"M": 1.87, "X": -1.3, "Y": -0.62, "H": 0.62}, "Y's_neighbours_Å": "In 2.70, Ga 2.75, Ga 2.89", "other_bonds_changed": {"made": {"Ga–O": 6, "In–O": 2, "In–O(X)": 1, "In–Br(Y)": 1, "O–Zn": 1}, "parted": {"Ga–O(X)": 1, "In–O": 2, "O–Zn": 4}}, "gap_at_Γ_eV": {"r²SCAN+rVV10": 1.42, "PBE0-D3(BJ)": 3.25}}, "atoms_about_M_in_the_products_Å": "Ga(M) 0.00 0.00 0.00; O 0.37 1.24 -1.36; O -0.95 -1.61 0.25; O -1.47 1.02 0.65; O 1.67 -0.93 -0.07; Br(Y) 1.59 1.06 1.98; O -2.04 -0.09 -2.05; In 0.85 -2.77 0.51; In -2.57 -0.68 1.75; O(X) -0.77 -0.71 3.10; H(H) -0.28 -1.56 3.00; O 0.76 -3.10 3.04; Ga 0.16 0.39 4.40; O -1.32 1.97 3.88; O 1.56 -0.79 4.89; O 1.16 2.00 4.79; O -3.42 -1.59 3.81; In 3.31 2.66 3.31; Zn -0.40 -3.58 4.51; O -1.16 0.11 5.79", "rates": {"25 °C": {"free_energy_of_reaction_eV": -0.38}, "400 °C": {"free_energy_of_reaction_eV": 0.19}, "900 °C": {"free_energy_of_reaction_eV": 0.94}}}, "doubts": ["Some of these results are doubtful; see the notes after them."], "notes_on_the_results": {"doubts": ["With the gas taken from the path's start, the film relaxes to a form 0.53 eV over its first, so energies over the bare film may be too high by as much."]}}, {"cell": 2, "atoms_M_and_X": [2, 40], "chosen_for": "being typical", "outcome": "Once put beside the bond, the molecule falls apart with no barrier. It was let go from a structure that the potential had relaxed with the molecule held together, which is no minimum, and which r²SCAN+rVV10 at 400 eV puts about 3.7 eV over the free gas. M and X stay bonded in the products.", "over_the_free_gas_and_the_bare_film_eV": {"products": {"r²SCAN+rVV10": 0.92, "r²SCAN": 1.39, "rev-vdW-DF2": 1.24, "PBE0-D3(BJ)": 0.77}}, "r²SCAN+rVV10": {"zero-point_energies_to_add_eV": {"products": 0.18}, "bare_film": {"M's_neighbours_Å": "O 1.84, O 1.89, O 1.91, O 1.93, O 2.26", "X's_neighbours_Å": "Ga 1.89, Ga 1.98, Zn 2.08, In 2.23", "angles_at_X_from_M_degrees": [97, 99, 136], "distances_Å": {"M–X": 1.89}, "Bader_charges": {"M": 1.92, "X": -1.32}, "gap_at_Γ_eV": {"r²SCAN+rVV10": 1.32, "PBE0-D3(BJ)": 3.24}}, "products": {"distances_Å": {"M–X": 1.97, "M–Y": 2.95, "Y–H": 2.94, "X–H": 0.99}, "Bader_charges": {"M": 1.93, "X": -1.32, "Y": -0.59, "H": 0.62}, "Y's_neighbours_Å": "Ga 2.57, In 2.75, In 2.79, In 2.84, Ga 2.95", "other_bonds_changed": {"made": {"Ga–Br(Y)": 1, "Ga–O": 1, "In–Br(Y)": 3, "In–O": 3, "O–Zn": 1}, "parted": {"In–O": 3, "In–O(X)": 1, "O–Zn": 1}}, "gap_at_Γ_eV": {"r²SCAN+rVV10": 1.42, "PBE0-D3(BJ)": 3.31}}, "atoms_about_M_in_the_products_Å": "Ga(M) 0.00 0.00 0.00; O 0.78 -1.65 0.28; O -1.13 0.29 -1.44; O -0.51 1.38 1.25; O(X) 1.62 1.12 -0.17; O -1.66 -0.91 1.07; H(H) 2.43 0.60 0.06; Ga -0.94 0.15 2.63; Br(Y) 1.58 -0.84 -2.36; Zn 1.16 2.58 1.32; In -0.39 0.90 -3.32; In 0.65 -3.21 -1.12; Ga 2.29 2.59 -1.54; O 2.29 1.82 2.70; O 4.09 -0.14 0.39; O 1.54 3.84 -0.29; Zn 3.39 0.19 2.51; In 4.19 -0.26 -1.72; O 3.95 1.86 -1.37; O 0.93 0.27 -4.97; Ga 2.78 -0.52 -4.60; O 4.19 -1.72 -3.33", "rates": {"25 °C": {"free_energy_of_reaction_eV": 1.57}, "400 °C": {"free_energy_of_reaction_eV": 2.19}, "900 °C": {"free_energy_of_reaction_eV": 3.01}}}, "doubts": ["Some of these results are doubtful; see the notes after them."], "notes_on_the_results": {"doubts": ["With the gas taken from the path's start, the film relaxes to a form 1.71 eV over its first, so energies over the bare film may be too high by as much."]}}, {"cell": 2, "atoms_M_and_X": [5, 71], "chosen_for": "being typical", "outcome": "Once put beside the bond, the molecule falls apart with no barrier. It was let go from a structure that the potential had relaxed with the molecule held together, which is no minimum, and which r²SCAN+rVV10 at 400 eV puts about 4.2 eV over the free gas. M and X stay bonded in the products.", "over_the_free_gas_and_the_bare_film_eV": {"products": {"r²SCAN+rVV10": 1.79, "r²SCAN": 2.25, "rev-vdW-DF2": 2.21, "PBE0-D3(BJ)": 1.62}}, "r²SCAN+rVV10": {"zero-point_energies_to_add_eV": {"products": 0.17}, "bare_film": {"M's_neighbours_Å": "O 1.82, O 1.84, O 1.85, O 1.86", "X's_neighbours_Å": "Ga 1.81, Ga 1.84, Zn 1.97", "angles_at_X_from_M_degrees": [118, 122], "distances_Å": {"M–X": 1.84}, "Bader_charges": {"M": 1.86, "X": -1.28}, "gap_at_Γ_eV": {"r²SCAN+rVV10": 1.32, "PBE0-D3(BJ)": 3.24}}, "products": {"distances_Å": {"M–X": 1.98, "M–Y": 2.5, "Y–H": 3.1, "X–H": 0.98}, "Bader_charges": {"M": 1.83, "X": -1.3, "Y": -0.56, "H": 0.64}, "Y's_neighbours_Å": "Ga 2.50, Zn 2.59, Zn 2.70, Ga 2.94, Ga 2.98", "other_bonds_changed": {"made": {"Ga–O": 1, "In–O": 2, "O(X)–Zn": 1, "Zn–Br(Y)": 2}, "parted": {"Ga–O(X)": 1, "O–Zn": 1}}, "gap_at_Γ_eV": {"r²SCAN+rVV10": 1.27, "PBE0-D3(BJ)": 3.15}}, "atoms_about_M_in_the_products_Å": "Ga(M) 0.00 0.00 0.00; O 1.54 -1.01 0.06; O -1.43 -1.13 -0.52; O 0.49 0.99 -1.58; O(X) -0.43 -0.57 1.84; Br(Y) -0.78 2.17 0.96; H(H) -1.40 -0.70 1.98; Zn 1.26 -1.84 1.80; Zn 1.13 2.67 -0.73; Zn 0.20 0.88 3.12; O 1.82 -0.29 3.07; O -3.46 0.81 0.56; In -2.13 -2.85 0.73; O -0.16 -3.33 1.59; O -3.10 -1.54 2.07; O 1.27 4.10 0.63; O -1.21 0.50 4.30; Ga -3.68 2.42 1.33; Ga 1.07 3.94 2.47; O -2.83 2.67 2.93; Zn -3.04 -1.75 3.92", "rates": {"25 °C": {"free_energy_of_reaction_eV": 2.42}, "400 °C": {"free_energy_of_reaction_eV": 3.03}, "900 °C": {"free_energy_of_reaction_eV": 3.81}}}, "doubts": ["Some of these results are doubtful; see the notes after them."], "notes_on_the_results": {"doubts": ["With the gas taken from the path's start, the film relaxes to a form 1.67 eV over its first, so energies over the bare film may be too high by as much."]}}, {"cell": 3, "atoms_M_and_X": [8, 65], "chosen_for": "a low top", "outcome": "Once put beside the bond, the molecule falls apart with no barrier. It was let go from a structure that the potential had relaxed with the molecule held together, which is no minimum, and which r²SCAN+rVV10 at 400 eV puts about 0.7 eV over the free gas. M and X stay bonded in the products.", "over_the_free_gas_and_the_bare_film_eV": {"products": {"r²SCAN+rVV10": -0.67, "r²SCAN": -0.2, "rev-vdW-DF2": -0.29, "PBE0-D3(BJ)": -0.8}}, "r²SCAN+rVV10": {"zero-point_energies_to_add_eV": {"products": 0.17}, "bare_film": {"M's_neighbours_Å": "O 1.87, O 1.91, O 1.91, O 1.98, O 2.00", "X's_neighbours_Å": "Ga 1.84, Ga 2.00, In 2.17, In 2.47", "angles_at_X_from_M_degrees": [93, 100, 121], "distances_Å": {"M–X": 2.0}, "Bader_charges": {"M": 1.94, "X": -1.31}, "gap_at_Γ_eV": {"r²SCAN+rVV10": 1.43, "PBE0-D3(BJ)": 3.34}}, "products": {"distances_Å": {"M–X": 2.27, "M–Y": 2.9, "Y–H": 2.09, "X–H": 0.99}, "Bader_charges": {"M": 1.93, "X": -1.31, "Y": -0.6, "H": 0.61}, "Y's_neighbours_Å": "Zn 2.55, Zn 2.89, Ga 2.90, In 3.13, In 3.21", "other_bonds_changed": {"made": {"Ga–O": 1, "Zn–Br(Y)": 1}}, "gap_at_Γ_eV": {"r²SCAN+rVV10": 1.36, "PBE0-D3(BJ)": 3.17}}, "atoms_about_M_in_the_products_Å": "Ga(M) 0.00 0.00 0.00; O -0.82 -1.47 0.81; O 0.41 -0.57 -1.75; O -1.20 1.38 -0.61; O 0.17 1.11 1.57; O(X) 2.11 -0.38 0.76; H(H) 2.46 0.40 0.27; Br(Y) 1.86 2.05 -0.87; Ga -0.69 2.69 1.04; Zn 2.15 0.13 -2.52; In 1.88 0.62 2.77; Ga 2.89 -1.99 0.13; O 2.72 -1.66 -1.68; O 1.92 -3.07 1.23; O 0.59 2.35 -3.51; O 3.10 2.30 2.46; O 2.98 -1.04 3.53; O 1.82 4.81 0.11; Zn 3.96 3.06 -2.60; O 4.17 3.86 -0.83", "rates": {"25 °C": {"free_energy_of_reaction_eV": -0.04}, "400 °C": {"free_energy_of_reaction_eV": 0.56}, "900 °C": {"free_energy_of_reaction_eV": 1.34}}}, "doubts": ["Some of these results are doubtful; see the notes after them."], "notes_on_the_results": {"doubts": ["With the gas taken from the path's start, the film relaxes to a form 0.11 eV over its first, so energies over the bare film may be too high by as much."]}}, {"cell": 3, "atoms_M_and_X": [8, 84], "chosen_for": "a low top", "outcome": "Once put beside the bond, the molecule falls apart with no barrier. It was let go from a structure that the potential had relaxed with the molecule held together, which is no minimum, and which r²SCAN+rVV10 at 400 eV puts about 1.0 eV over the free gas. The products' lowest form is 0.07 eV under the path's own end. M and X stay bonded in the products.", "over_the_free_gas_and_the_bare_film_eV": {"products": {"r²SCAN+rVV10": -0.39, "r²SCAN": 0.08, "rev-vdW-DF2": 0.0, "PBE0-D3(BJ)": -0.49}}, "r²SCAN+rVV10": {"zero-point_energies_to_add_eV": {"products": 0.13}, "bare_film": {"M's_neighbours_Å": "O 1.87, O 1.91, O 1.91, O 1.98, O 2.00", "X's_neighbours_Å": "Ga 1.84, Ga 1.87, Zn 1.92", "angles_at_X_from_M_degrees": [115, 123], "distances_Å": {"M–X": 1.87}, "Bader_charges": {"M": 1.94, "X": -1.29}, "gap_at_Γ_eV": {"r²SCAN+rVV10": 1.43, "PBE0-D3(BJ)": 3.34}}, "products": {"distances_Å": {"M–X": 1.95, "M–Y": 2.82, "Y–H": 2.95, "X–H": 1.06}, "Bader_charges": {"M": 1.94, "X": -1.32, "Y": -0.59, "H": 0.64}, "Y's_neighbours_Å": "Zn 2.39, Ga 2.82, In 3.17", "other_bonds_changed": {"made": {"Ga–O": 1, "O–Zn": 1, "Zn–Br(Y)": 1}, "parted": {"O–Zn": 1}}, "gap_at_Γ_eV": {"r²SCAN+rVV10": 1.43, "PBE0-D3(BJ)": 3.25}}, "atoms_about_M_in_the_products_Å": "Ga(M) 0.00 0.00 0.00; O -1.15 -1.32 0.69; O 0.13 1.23 1.48; O(X) 0.31 -0.47 -1.87; O -1.12 1.42 -0.75; O 1.46 -0.96 1.04; H(H) 1.17 -1.09 -1.83; Br(Y) 2.42 1.30 -0.65; Ga -0.75 2.73 0.82; Ga 2.65 -2.02 0.07; Ga -1.07 -1.08 -2.98; O 2.26 -1.89 -1.75; O -2.60 -1.05 -2.00; Zn 1.93 0.72 -2.91; O -0.47 -2.81 -3.30; Ga 1.27 -3.14 -2.84; O 1.76 -0.39 -4.54", "rates": {"25 °C": {"free_energy_of_reaction_eV": 0.2}, "400 °C": {"free_energy_of_reaction_eV": 0.82}, "900 °C": {"free_energy_of_reaction_eV": 1.62}}}, "doubts": ["Some of these results are doubtful; see the notes after them."], "notes_on_the_results": {"doubts": ["With the gas taken from the path's start, the film relaxes to a form 0.11 eV over its first, so energies over the bare film may be too high by as much."]}}, {"cell": 3, "atoms_M_and_X": [12, 84], "chosen_for": "being typical", "outcome": "By DFT, the molecule splits at another bond first, so only these products are given, as DFT relaxed them from the potential's. M and X stay bonded in the products.", "over_the_free_gas_and_the_bare_film_eV": {"products": {"r²SCAN+rVV10": 1.67, "r²SCAN": 2.13, "rev-vdW-DF2": 1.85, "PBE0-D3(BJ)": 1.53}}, "r²SCAN+rVV10": {"zero-point_energies_to_add_eV": {"products": 0.12}, "bare_film": {"M's_neighbours_Å": "O 1.82, O 1.84, O 1.84, O 1.88", "X's_neighbours_Å": "Ga 1.84, Ga 1.87, Zn 1.92", "angles_at_X_from_M_degrees": [115, 122], "distances_Å": {"M–X": 1.84}, "Bader_charges": {"M": 1.9, "X": -1.29}, "gap_at_Γ_eV": {"r²SCAN+rVV10": 1.43, "PBE0-D3(BJ)": 3.34}}, "products": {"distances_Å": {"M–X": 2.0, "M–Y": 2.87, "Y–H": 2.66, "X–H": 1.09}, "Bader_charges": {"M": 1.91, "X": -1.29, "Y": -0.57, "H": 0.63}, "Y's_neighbours_Å": "In 2.60, Ga 2.64, In 2.70, Ga 2.87, Ga 2.91, In 2.91", "other_bonds_changed": {"made": {"Ga–O": 1, "Ga–Br(Y)": 1, "In–Br(Y)": 3, "O–Zn": 1}, "parted": {"In–O": 1, "O–Zn": 1}}, "gap_at_Γ_eV": {"r²SCAN+rVV10": 1.42, "PBE0-D3(BJ)": 3.26}}, "atoms_about_M_in_the_products_Å": "Ga(M) 0.00 0.00 0.00; O -0.39 0.86 -1.57; O -1.63 -0.29 0.78; O 0.52 -1.78 -0.54; O(X) 1.62 0.74 0.91; H(H) 2.39 -0.04 0.99; O -0.32 2.05 1.76; Br(Y) 0.63 -1.47 2.38; Ga 2.22 -2.21 0.05; Ga 0.97 1.10 2.84; O 2.76 0.61 -1.80; Zn 2.85 1.76 -0.20; In -1.96 -1.62 2.45; O 3.31 -0.96 1.09; O 1.60 3.26 -0.67; O -0.26 0.38 4.16; O -1.05 -3.61 1.86; O 2.53 0.15 3.83; Ga 3.62 -1.05 2.93; In 1.39 -4.00 2.96; In 1.02 -1.12 5.25; O 0.50 -3.28 4.73", "rates": {"25 °C": {"free_energy_of_reaction_eV": 2.27}, "400 °C": {"free_energy_of_reaction_eV": 2.92}, "900 °C": {"free_energy_of_reaction_eV": 3.77}}}}], "run_times": ["r²SCAN+rVV10 relaxation of the film alone, in VASP, 3 runs (105 atoms): 842 to 3,823 s each on 16 vCPUs (AMD EPYC).", "a search for the reaction's paths with the learned potential PET-MAD and D3(BJ), 3 runs (107 atoms): 7,417 to 9,973 s each on 8 vCPUs (AMD EPYC).", "r²SCAN+rVV10 search for the saddle and its two sides, in VASP, with the learned potential PET-MAD choosing the steps, 6 runs (107 atoms): 1,618 to 12,903 s each on 16 vCPUs (AMD EPYC, Intel Xeon).", "r²SCAN+rVV10 relaxation of the products, in VASP, with the learned potential PET-MAD choosing the steps, 6 runs (107 atoms): 655 to 1,158 s each on 16 vCPUs (AMD EPYC, Intel Xeon).", "single points in r²SCAN+rVV10, then rev-vdW-DF2, then r²SCAN, then PBE0-D3(BJ), in VASP, 10 runs (2 to 107 atoms): 338 to 13,339 s each on 16 vCPUs (AMD EPYC, Intel Xeon).", "r²SCAN+rVV10 vibrations of the reacting atoms, by finite differences, in VASP, 12 runs (105 to 107 atoms): 1,680 to 6,317 s each on 16 vCPUs (AMD EPYC, Intel Xeon).", "r²SCAN+rVV10 single points with no spin, opposed spins and as a triplet, in VASP, 6 runs (107 atoms): 2,875 to 5,770 s each on 16 vCPUs (AMD EPYC, Intel Xeon).", "r²SCAN+rVV10 relaxation of the film once the gas is taken out, in VASP, with the learned potential PET-MAD choosing the steps, 6 runs (105 atoms): 1,419 to 9,165 s each on 16 vCPUs (AMD EPYC, Intel Xeon).", "r²SCAN+rVV10 relaxation and vibrations of the free gas, in VASP (2 atoms): 370 s on 16 vCPUs (AMD EPYC)."]}